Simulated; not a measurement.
{"formula": "Y2Ir3Si4", "space_group": "Cmce", "property": "Mössbauer parameters", "of": {"nucleus": "193Ir"}, "method": {"name": "r²SCAN", "program": "dft", "known_error": "These runs use's own PAW data, which differ from the ground state's."}, "notes": ["Spin–orbit coupling is left out, which can move the gradients at and beside Ir. In our tests it moved some heavy elements' by next to nothing, and Bi's in Bi₂Se₃ by over half.", "The line was fitted to shifts from −2.26 to +0.26 mm/s, so one outside that range may be further off."], "structure": {"cell": {"a": 5.58, "b": 14.658, "c": 7.152}, "sites": [["Y", "8f", 0, 0.1065, 0.405], ["Ir", "4a", 0, 0, 0], ["Ir", "8e", 0.25, 0.2714, 0.25], ["Si", "8e", 0.25, 0.4368, 0.25], ["Si", "8f", 0, 0.1813, 0.0243]], "relaxed_in": "r²SCAN", "starting_structure": "a calculated one from the Alexandria database"}, "values": {"sites": {"Ir1": {"isomer_shift_mm_per_s": 0.33, "quadrupole_splitting_mm_per_s": 2.23, "Vzz_1e21_V_per_m2": 13.5, "asymmetry": 0.67, "Vzz_axis": "at 88° to its shortest bond (to Si)"}, "Ir2": {"isomer_shift_mm_per_s": 0.3, "quadrupole_splitting_mm_per_s": 3.73, "Vzz_1e21_V_per_m2": 23.8, "asymmetry": 0.3, "Vzz_axis": "along c"}}, "mean_isomer_shift_mm_per_s": 0.31}, "ground_state": {"method": "r²SCAN", "program": "dft", "energy_above_hull_meV_per_atom": 115, "magnetic_order": "none"}, "notes_on_the_results": {"notes": ["The parameters are for atoms at rest. Velocities are for the γ ray of 73 keV. The splitting has the sign of eQVzz, for the ground level's tabulated quadrupole moment Q of +751 mb (Stone, IAEA, INDC(NDS)-0833, 2021). A site's number counts its element's sites in the structure's order.", "By Löwdin's projections in the DFT code, Ir1's d orbitals hold 8.07 electrons, and dxy + dx²−y² − (dxz + dyz)/2 − dz² is −0.03, with z along the axis of Vzz; Ir2's d orbitals hold 8.07 electrons, and dxy + dx²−y² − (dxz + dyz)/2 − dz² is −0.06, with z along the axis of Vzz. These counts move charge from anions to cations, so they compare only between sites with like neighbours, and to about 0.03 electron. A positive imbalance makes Vzz more positive, but uneven p orbitals, which aren't counted, often outweigh it.", "The isomer shift is against Ir metal, from the density at the nucleus by a straight line that is fitted to the measured shifts of 7 sites. So few sites make the known error itself unsure, and five of them are complex ions, which we calculated in salts of our own choice."]}, "run_times": {"this_property": ["r²SCAN single point with electric field gradients (18 atoms, 756 k-points): 3.8 min on 4 vCPUs (Intel Xeon).", "r²SCAN single point with electric field gradients on a coarser k-mesh as a check (18 atoms, 320 k-points): 33 s on 4 vCPUs (Intel Xeon).", "r²SCAN single point (18 atoms, 320 k-points): 21 s on 16 vCPUs (Intel Xeon).", "Together these used 23 vCPU-minutes."]}}